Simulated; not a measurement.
{"formula": "Mo2Ni3Ir4", "space_group": "C2/m", "property": "magnetic ground state among collinear orders", "method": {"name": "r²SCAN", "program": "dft", "known_error": "On metals of V to Ni other than oxides and halides in our tests, it told rightly whether a magnet has a net moment or is an antiferromagnet in 82 of 96, made strong magnets' net moments 14% too large on average, and gave moments to 13 of 22 that have no magnetic order. Its competing phases and elements may have used any of our builds. Put on one zero, their energies agreed within 0.13 meV per atom in nine of ten, but about one magnetic run in fifty ended in another state."}, "notes": ["The moments are spins alone, and a site's is that within a sphere whose radius is about 0.4 of its atom's shortest bond.", "A label such as Ni1 counts that element's sites, in the structure's order.", "The values with spin–orbit coupling rest on a further run, with no atom moved and the spins started along c. All the others leave it out.", "Moments that are too large can reverse the polarisation's sign, as they do in iron.", "This is the lowest state found from ten collinear starts.", "In our tests r²SCAN made most magnetic metals' net moments too large, a few by over half. A weak moment can be several times too large, and even a large one may not be real."], "caution": "Some of these results are doubtful; see the notes after them.", "structure": {"cell": {"a": 8.41, "b": 3.779, "c": 7.893, "beta": 107.45}, "sites": [["Mo", "4i", 0.3305, 0, 0.7747], ["Ni", "2a", 0, 0, 0], ["Ni", "4i", 0.3316, 0, 0.4466], ["Ir", "4i", 0.0054, 0, 0.3388], ["Ir", "4i", 0.3393, 0, 0.1123]], "relaxed_in": "r²SCAN", "starting_structure": "a calculated one from the Alexandria database"}, "values": {"magnetic_order": "ferromagnetic", "kind_of_order_is_decided_in_this_method": false, "net_moment_μB_per_formula_unit": 0.47, "magnetisation_T": 0.046, "site_moments_μB": {"Ni1": 0.15, "Ni2": 0.11, "Ir1": 0.04, "Ir2": 0.04}, "spin_polarisation_at_fermi_level_percent": -8, "with_spin_orbit": {"sizes_of_spin_moments_μB": {"Ni": 0.0}, "net_spin_moment_μB_per_formula_unit": 0.0}, "without_it_on_the_same_k_points": {"sizes_of_spin_moments_μB": {"Ni": 0.16}, "net_spin_moment_μB_per_formula_unit": 0.62}}, "ground_state": {"method": "r²SCAN", "program": "dft", "energy_above_hull_meV_per_atom": 67}, "notes_on_the_results": {"notes": ["Its moments are too faint for the states to be ranked, so the kind of order isn't decided.", "The polarisation is averaged over about 0.1 eV, and is negative since it favours the minority spin.", "DFT often gives a metal weak moments that the real one lacks, so this one's may not be real.", "Its states at the Fermi level have no value with spin–orbit coupling, since the ground state and the further runs with it and without it don't all have the same net moment, which may or may not be the coupling's doing.", "The moments vanish in a run with spin–orbit coupling, so the magnetic order that is given may exist only without it."]}}